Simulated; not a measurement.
{"formula": "Na2TlBiCl6", "space_group": "R3", "property": "relaxed structure and formation energy", "method": {"name": "r²SCAN+rVV10", "program": "dft"}, "notes": ["A learned potential took the relaxation's first steps, and DFT finished it. No distortion of lower symmetry was looked for, except any that an order of spins or orbitals brings, so the crystal may be unstable against one.", "The values with spin–orbit coupling rest on a further run, with no atom moved. All the others leave it out. In our tests on four compounds of Pb, formation energies lay 0.12 eV per atom below measured enthalpies on average without the coupling, and 0.03 below with it.", "The hull is built from a list of measured and predicted phases of these elements, in the same method. Most of those were relaxed by a learned potential and then loosely by DFT, which in a few left the potential's cell as it was.", "Without spin–orbit coupling, which lowers free atoms of Tl, Pb, Bi and Po, the cohesive energy is too high.", "A label such as Na1 counts that element's sites, in the structure's order.", "The formation energy is relative to bcc Na, hcp Tl, rhombohedral Bi and Cl₂ molecules.", "Our list of phases has no other structure of this formula, so none was compared.", "Without spin–orbit coupling, the gap in r²SCAN+rVV10 of a compound of Pb, Bi or Po can be far wider than the real one, as it is in PbTe and Bi₂Te₃.", "With spin–orbit coupling a gap in r²SCAN+rVV10 is usually too narrow, so it needn't be nearer the real one than the gap without."], "structure": {"cell": {"a": 7.154, "c": 19.075}, "sites": [["Na", "3a", 0, 0, 0], ["Na", "3a", 0, 0, 0.4821], ["Tl", "3a", 0, 0, 0.2034], ["Bi", "3a", 0, 0, 0.6797], ["Cl", "9b", 0.0109, 0.3449, 0.749], ["Cl", "9b", 0.0202, 0.5981, 0.254]], "relaxed_in": "r²SCAN+rVV10", "before_relaxation": {"source": "a calculated one from the Alexandria database", "space_group": "R3", "cell": {"a": 7.31, "c": 19.826}, "sites": [["Na", "3a", 0, 0, 0], ["Na", "3a", 0, 0, 0.4839], ["Tl", "3a", 0, 0, 0.1983], ["Bi", "3a", 0, 0, 0.6814], ["Cl", "9b", 0.0106, 0.3364, 0.7502], ["Cl", "9b", 0.028, 0.6161, 0.2593]]}}, "values": {"formation_energy_eV_per_atom": -1.588, "energy_above_hull_meV_per_atom": 28, "cohesive_energy_eV_per_atom": 3.09, "band_gap_eV": 4.04, "gap_is_direct": false, "least_direct_gap_eV": 4.16, "density_g_per_cm3": 3.96, "volume_Å3_per_atom": 28.18, "magnetic_order": "none", "formation_energy_with_spin_orbit_eV_per_atom": -1.526, "band_gap_with_spin_orbit_eV": 2.86, "least_direct_gap_with_spin_orbit_eV": 2.88, "dimensions_of_bonding": 3, "is_polar": true, "nearest_neighbours_Å": {"Bi–Cl": 2.7, "Na–Cl": 2.73, "Tl–Cl": 3.1}, "neighbours": {"Na1": "6 Cl (3 at 2.74 and 3 at 2.79 Å) [NaCl₆ octahedron, angles 80 to 97°]", "Na2": "6 Cl (3 at 2.73 and 3 at 2.86 Å) [NaCl₆ octahedron, angles 76 to 100°]", "Tl": "6 Cl (3 at 3.10 and 3 at 3.26 Å) [TlCl₆ octahedron, angles 75 to 111°]", "Bi": "6 Cl (3 at 2.70 and 3 at 2.77 Å) [BiCl₆ octahedron, angles 82 to 99°]", "Cl1": "2 Na at 2.73 and 2.79 Å, 1 Bi at 2.77 Å and 1 Tl at 3.26 Å", "Cl2": "1 Bi at 2.70 Å, 2 Na at 2.74 and 2.86 Å and 1 Tl at 3.10 Å"}, "shortest_distances_of_other_pairs_Å": {"Na–Bi": 3.77, "Na–Tl": 3.88}, "lowest_mixture_of_other_formulas": [{"formula": "Tl2BiCl5", "space_group": "Pnma", "share_of_atoms": 0.4, "formation_energy_eV_per_atom": -1.276, "structure_is_from": "Alexandria"}, {"formula": "NaCl", "space_group": "Fm-3m", "share_of_atoms": 0.3, "formation_energy_eV_per_atom": -2.147, "structure_is_from": "the Materials Project"}, {"formula": "NaBiCl4", "space_group": "P-1", "share_of_atoms": 0.3, "formation_energy_eV_per_atom": -1.537, "structure_is_from": "our own calculations"}], "energy_above_that_mixture_meV_per_atom": 28}, "notes_on_the_results": {"notes": ["Through its 6 Cl, Na1 shares a face with 1 Tl, edges with 3 Bi, and corners with 6 Na (Na–Cl–Na 130 to 152°) and 3 Tl. Through its 6 Cl, Na2 shares a face with 1 Bi, edges with 3 Tl, and corners with 6 Na (Na–Cl–Na 130 to 152°) and 3 Bi. Through its 6 Cl, Tl shares a face with 1 Na, edges with 3 Na, and corners with 3 Na and 6 Bi. Through its 6 Cl, Bi shares a face with 1 Na, edges with 3 Na, and corners with 3 Na and 6 Tl.", "No moments survive from a start with parallel spins.", "The band gap is indirect, from Γ to a point near k = (0.11, 0.33, 0.44). The least direct gap lies at a point near k = (0.07, 0, 0.11). Here k is in the reciprocal axes of the conventional cell."], "on_the_method": {"known_error": "On compounds with a large volume per atom in our tests, it missed measured formation enthalpies by 0.06 eV per atom and volumes by 1.7% on average. Its competing phases and elements may have used any of our builds. Put on one zero, their energies agreed within 0.13 meV per atom in nine of ten, but about one magnetic run in fifty ended in another state."}}, "run_times": {"relaxation_and_ground_state": ["The learned potential PET-MAD, first guess at the structure, which DFT may not use (10 atoms): 12 s on 4 vCPUs (Intel Xeon).", "r²SCAN+rVV10 single point, 2 runs (10 atoms): 9 s (25 k-points) and 27 s (50 k-points, spin-polarised) on 4 vCPUs (Intel Xeon).", "r²SCAN+rVV10 relaxation, 2 runs (10 atoms): 9 s (162 k-points, 2 steps) and 12 s (50 k-points, 8 steps) on 16 vCPUs (Intel Xeon).", "r²SCAN+rVV10 single point with band energies, 4 runs (10 atoms, 50 k-points): from 17 s (bands at 15 k-points) to 23 s (bands at 30 k-points) on 4 vCPUs (Intel Xeon), summing to 84 s.", "r²SCAN+rVV10+SOC single point with band energies, 2 runs (10 atoms, 25 k-points): 11 s (bands at 11 k-points) and 15 s (with a search for the band edges over many further k-points) on 16 vCPUs (Intel Xeon).", "Together these used 21 vCPU-minutes."]}}